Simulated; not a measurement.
{"formula": "BaMgTe2", "space_group": "Pnma", "property": "spin–orbit splittings at the band edges", "method": {"name": "r²SCAN with spin–orbit coupling", "program": "dft", "known_error": "In our tests on 11 semiconductors with no atom heavier than tellurium, r²SCAN's split-off energies were typically 5% under the measured ones (in Carrier and Wei, arXiv:cond-mat/0403409), while its gaps are usually too narrow, and its spin splittings have had only one test against measurement (Sakano et al., arXiv:1205.3005)."}, "notes": ["The bands, and so the gap, were made self-consistent with spin–orbit coupling, with no atom moved.", "The crystal has an inversion, which with time reversal keeps every level twofold, so no band's spins are split.", "The remaining notes are on the crystal's structure and ground state.", "The gap in r²SCAN+rVV10 is typically 20 to 30% too narrow, by our tests.", "With spin–orbit coupling a gap in r²SCAN+rVV10 is usually too narrow, so it needn't be nearer the real one than the gap without."], "values": {"r²SCAN_gap_without_the_coupling_eV": 1.63, "r²SCAN_gap_with_the_coupling_eV": 1.52, "valence_top_at": "Γ", "conduction_bottom_at": "Γ", "valence_spin_splitting_meV": 0, "valence_spin_splitting_coefficient_α_eV_Å": 0, "conduction_spin_splitting_meV": 0, "conduction_spin_splitting_coefficient_α_eV_Å": 0}, "structure": {"cell": {"a": 8.009, "b": 4.632, "c": 14.987}, "sites": [["Ba", "4c", 0.1248, 0.25, 0.1408], ["Mg", "4c", 0.4112, 0.25, 0.8927], ["Te", "4c", 0.1259, 0.25, 0.7535], ["Te", "4c", 0.2201, 0.25, 0.4765]], "relaxed_in": "r²SCAN+rVV10", "starting_structure": "a calculated one from the Alexandria database"}, "ground_state": {"method": "r²SCAN+rVV10", "program": "dft", "energy_above_hull_meV_per_atom": 37, "magnetic_order": "none"}, "notes_on_the_results": {"notes": ["Without the coupling, neither edge is a threefold level that lies clear of the other bands, so no split-off energy is given."]}, "run_times": {"this_property": ["r²SCAN single point, 2 runs (16 atoms): 25 s (24 k-points) and 34 s (72 k-points) on 4 vCPUs (Intel Xeon).", "r²SCAN single point with band energies (16 atoms, 24 k-points, bands at 86 k-points): 40 s on 4 vCPUs (Intel Xeon 6975P-C).", "r²SCAN single point with band energies (16 atoms, 24 k-points, bands at 7 k-points): 5 s on 16 vCPUs (AMD EPYC).", "r²SCAN+SOC single point with band energies (16 atoms, 24 k-points, with a search for the band edges over many further k-points): 32 s on 16 vCPUs (AMD EPYC).", "Together these used 16 vCPU-minutes."]}}